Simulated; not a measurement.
{"formula": "Ta2PdS5", "space_group": "Cmcm", "property": "band gap", "method": {"name": "HSE06, without phonons or spin–orbit coupling, but for the values that name the coupling", "program": "dft", "known_error": "In our tests on nine compounds of Pd, Pt or Ir without moments, none an oxide, fluoride or chloride, HSE06 missed the measured gap by 0.3 eV on average, either way."}, "notes": ["The change that spin–orbit coupling makes to the gap is from HSE06 made self-consistent with it.", "The remaining notes are on the crystal's structure and ground state.", "The ground state's two gaps alone don't show whether spin–orbit coupling has inverted the bands."], "caution": "The crystal's structure or ground state is in some doubt; see the notes after the results.", "structure": {"cell": {"a": 3.464, "b": 12.511, "c": 15.234}, "sites": [["Pd", "4c", 0, 0.1662, 0.25], ["Ta", "8f", 0, 0.2931, 0.6072], ["S", "4c", 0, 0.8013, 0.25], ["S", "8f", 0, 0.0693, 0.1152], ["S", "8f", 0, 0.3368, 0.0568]], "relaxed_in": "r²SCAN+rVV10", "starting_structure": "a guess, made by putting other elements into another crystal's structure, and relaxing or resizing it with learned potentials"}, "values": {"band_gap_eV": 0.52, "gap_type": "direct", "valence_top_at": "Γ", "conduction_bottom_at": "Γ", "least_direct_gap_eV": 0.52, "band_gap_with_spin_orbit_eV": 0.5, "least_direct_gap_with_spin_orbit_eV": 0.5}, "ground_state": {"method": "r²SCAN+rVV10", "program": "dft", "energy_above_hull_meV_per_atom": 60, "band_gap_eV": 0.0, "band_gap_with_spin_orbit_eV": 0.06, "magnetic_order": "none"}, "notes_on_the_results": {"notes": ["The structure was relaxed as a metal's, since r²SCAN+rVV10 leaves it no gap.", "The remaining notes are on the crystal's structure and ground state.", "Another structure of this formula, one built by analogy with a form of Nb₂PdS₅, in space group C2/m, lies 57 meV per atom below the crystal.", "The ground state's bands, in r²SCAN+rVV10, touch or overlap only slightly, and that functional can close a real gap."]}, "run_times": {"this_property": ["HSE06 single point with band energies, 6 runs (16 atoms): from 9 s (12 k-points, bands at 3 k-points) to 36 s (40 k-points, bands at 4 k-points) on 16 vCPUs, summing to 2.4 min.", "HSE06 single point, 3 runs (16 atoms): from 12 s (12 k-points) to 49 s (40 k-points) on 16 vCPUs, summing to 82 s.", "HSE06+SOC single point with band energies, 2 runs (16 atoms, 40 k-points): 79 s (bands at 1 k-point) and 3.8 min (bands at 4 k-points) on 32 vCPUs.", "Together these used 3.7 vCPU-hours."]}}